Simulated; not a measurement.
{"formula": "AgI", "space_group": "P6_3mc", "property": "an insulator's optical gap, which is its quasiparticle gap less the exciton's binding", "method": {"name": "G₀W₀ with the Wannier–Mott model, starting from the crystal as relaxed in r²SCAN+rVV10", "program": "dft", "as_run": ["Optical gap by G₀W₀, with the Wannier–Mott model in place of the Bethe–Salpeter equation, in the DFT code, from r²SCAN's states on its structure from r²SCAN+rVV10. Spin–orbit coupling, phonons and the ions' screening are left out."], "by_quantity": ["optical gap: G₀W₀ and the Wannier–Mott model, for the lowest exciton, which may be dark or indirect; with the binding by the Wannier–Mott model"], "in_general": "The lowest singlet exciton's binding energy is taken off G₀W₀'s gap from r²SCAN. Spin–orbit coupling, phonons and the ions' screening are left out. The result missed 45 measured optical gaps above 3 eV by 0.4 eV on average, against HSE06's 0.8. It averaged 0.3 eV too low above 5 eV. Those tests extrapolated the basis, where this calculation takes the DFT code's correction for it, and their errors needn't hold where compact d or f levels form a band edge. The DFT code calculates the quasiparticle levels and solves the equation. Our own scripts extrapolate both in k-points, apply the DFT code's correction for the incomplete basis, subtract the binding from the gap, and use the Wannier–Mott formula for an exciton that is too wide.", "caveats": ["No parameter was fitted to measurement, but r²SCAN is G₀W₀'s usual start here because it came nearest to measured gaps in tests, which may have included this crystal."]}, "notes": ["Optical gap by G₀W₀, with the Wannier–Mott model in place of the Bethe–Salpeter equation, in the DFT code, from r²SCAN's states on its structure from r²SCAN+rVV10. Spin–orbit coupling, phonons and the ions' screening are left out."], "caution": "Some of these results are doubtful; see the notes after them.", "structure": {"cell": {"a": 4.605, "c": 7.538}, "sites": [["Ag", "2b", "1/3", "2/3", 0], ["I", "2b", "1/3", "2/3", 0.3742]], "relaxed_in": "r²SCAN+rVV10", "starting_structure": "a measured one from the Crystallography Open Database"}, "values": {"optical_gap_by_G₀W₀_and_the_Wannier–Mott_model_in_eV": "3.05 (with the binding by the Wannier–Mott model)", "energy_of_the_lowest_direct_exciton_by_G₀W₀_and_the_Wannier–Mott_model_in_eV": 3.05, "excess_of_the_least_direct_gap_over_the_band_gap_by_G₀W₀_before_the_exciton_in_eV": 0, "binding_energy_of_the_exciton_that_the_optical_gap_counts_in_eV": "0.09 (by the Wannier–Mott model)", "band_gap_by_G₀W₀_before_the_exciton_in_eV": 3.14, "is_found_to_have_a_dark_or_weak_lowest_exciton_with_no_bright_line_within_0.4_eV_(counted_as_no_if_its_brightness_isn't_calculated)": false}, "notes_on_the_results": {"notes": ["Band gap by G₀W₀: 3.14 eV, direct, at Γ.", "The bands' curvature at r²SCAN's least direct gap suggests an exciton with a radius of 17 Å, too wide for the equation's k-meshes, so the equation wasn't tried. The Wannier–Mott model stands in, with r²SCAN's masses and an electronic permittivity of 4.67 by perturbation theory. It gives a binding energy of 0.09 eV. The exciton's brightness isn't calculated.", "Optical gap: 3.05 eV, with a numerical error of about 0.26 eV. That error's share from the basis isn't measured for this crystal, but is taken as 40% of G₀W₀'s correction for it, and at least 0.25 eV.", "The compact d levels of Ag converge very slowly with the basis in GW, so where they form a band edge, the gap rests on the DFT code's correction for that basis, and may be off by a few tenths of an eV. Spin–orbit coupling narrows r²SCAN's gap by 0.22 eV, which isn't included."], "on_the_method": {"caveats": ["The bands' curvature at r²SCAN's least direct gap suggests an exciton with a radius of 17 Å, too wide for the equation's k-meshes, so the equation wasn't tried. The Wannier–Mott model stands in, with r²SCAN's masses and an electronic permittivity of 4.67 by perturbation theory. It gives a binding energy of 0.09 eV.", "The compact d levels of Ag converge very slowly with the basis in GW, so where they form a band edge, the gap rests on the DFT code's correction for that basis, and may be off by a few tenths of an eV."], "uncertainty_of_the_calculation": {"optical gap": "0.26 eV"}}}, "run_times": {"this_calculation": ["G₀W₀@r²SCAN quasiparticle energies with their ground state, 3 runs (4 atoms, 350 bands, 100 eV screening cutoff): from 28 s (18 k-points) to 4.0 min (100 k-points) on 4 vCPUs (AMD EPYC), summing to 6.6 min.", "G₀W₀@r²SCAN quasiparticle energies without the basis correction, with their ground state (4 atoms, 100 k-points, 350 bands, 100 eV screening cutoff): 58 s on 4 vCPUs (Intel Xeon).", "G₀W₀@r²SCAN quasiparticle energies with the basis correction, with their ground state (4 atoms, 100 k-points, 221 bands, 100 eV screening cutoff): 39 s on 4 vCPUs (Intel Xeon).", "r²SCAN+rVV10 single point with band energies (4 atoms, 75 k-points, bands at 20 k-points): 6 s on 4 vCPUs (AMD EPYC).", "r²SCAN single point, 2 runs (4 atoms): 2 s (75 k-points) and 4 s (320 k-points) on 4 vCPUs (AMD EPYC).", "r²SCAN single point with band energies, 3 runs (4 atoms): from 2 s (75 k-points, bands at 3 k-points) to 9 s (320 k-points, bands at 53 k-points) on 4 vCPUs (AMD EPYC), summing to 17 s.", "r²SCAN DFPT permittivity and Born charges with their ground state (4 atoms, 196 k-points, 256-point k-mesh for the field's response in a reduced basis, 864-point k-mesh for the sum of the electric susceptibility): 76 s on 4 vCPUs (AMD EPYC).", "r²SCAN+SOC single point with band energies (4 atoms, 75 k-points, with a search for the band edges over many further k-points): 12 s on 16 vCPUs (AMD EPYC).", "Together these used 43 vCPU-minutes."]}}